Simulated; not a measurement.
{"formula": "Zr2N2S", "space_group": "P6_3/mmc", "property": "elastic stiffness", "method": {"name": "r²SCAN, from the stresses under strains of about 1% with the atoms relaxed, at 0 K", "program": "dft", "known_error": "In our tests of r²SCAN on semiconductors and insulators without moments, the bulk modulus was typically 6% from the measured one (167 crystals), and the shear modulus 4%, mostly too high (57)."}, "notes": ["The constants are the independent ones, in Voigt's notation, with x along a and y in the plane of a and b.", "The first three moduli are a polycrystal's, as Hill's means of Reuss's and Voigt's bounds, and they give the sound speeds and the Debye temperature. The hydrostatic bulk modulus is a single crystal's, in the limit of zero pressure. The minimum conductivity is Cahill's estimate of what vibrations alone would carry in the same solid fully disordered, at high temperature, and isn't the crystal's.", "An elastically stable crystal can still have unstable vibrations."], "values": {"bulk_modulus_GPa": 171, "shear_modulus_GPa": 77.4, "young_modulus_GPa": 202, "poisson_ratio": 0.3, "elastically_stable": true, "elastic_constants_GPa": {"C11": 281, "C12": 150, "C13": 101, "C33": 274, "C44": 82.1}, "density_g_per_cm3": 5.52, "hydrostatic_bulk_modulus_GPa": 170, "bulk_modulus_bounds_GPa": [170, 171], "shear_modulus_bounds_GPa": [76.6, 78.3], "universal_anisotropy_index": 0.12, "bulk_over_shear_modulus": 2.2, "young_moduli_along_x_y_z_GPa": [192, 192, 227], "linear_compressibilities_along_x_y_z_per_TPa": [1.77, 1.77, 2.34], "longitudinal_sound_speed_km_per_s": 7.04, "transverse_sound_speed_km_per_s": 3.74, "mean_sound_speed_km_per_s": 4.18, "debye_temperature_K": 510, "minimum_lattice_thermal_conductivity_W_per_m_K": 1.4}, "structure": {"cell": {"a": 3.617, "c": 12.87}, "sites": [["Zr", "4f", "1/3", "2/3", 0.1021], ["N", "4f", "1/3", "2/3", 0.5677], ["S", "2b", 0, 0, 0.25]], "relaxed_in": "r²SCAN", "starting_structure": "a measured one from the Crystallography Open Database"}, "ground_state": {"method": "r²SCAN", "program": "dft", "energy_above_hull_meV_per_atom": 0, "magnetic_order": "none"}, "notes_on_the_results": {"notes": ["The remaining notes are on the crystal's structure and ground state.", "At its size, the gap in r²SCAN is typically 20 to 40% too narrow, by our tests, and can be under half the real one."]}, "run_times": {"this_property": ["r²SCAN relaxation in a fixed cell for the elastic constants, 2 runs (10 atoms, 192 k-points): 19 s (4 steps) and 21 s (5 steps) on 4 vCPUs (AMD EPYC).", "r²SCAN relaxation in a fixed cell for the elastic constants, 2 runs (10 atoms, 192 k-points, 5 steps): 16 to 17 s each on 16 vCPUs (AMD EPYC).", "Together these used 11 vCPU-minutes."]}}